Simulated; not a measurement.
{"formula": "NbZn3", "space_group": "Pm-3m", "property": "Raman spectrum", "method": {"name": "harmonic modes at Γ, from force constants by perturbation theory in r²SCAN", "program": "The DFT code, with our own scripts for the modes and their symmetries", "known_error": "In our tests on 8 metals, half of 23 measured Raman lines were met within 2.1%, but three were 13 to 15% off."}, "notes": ["The k-points can move a metal's low modes far: in our tests a denser mesh raised one by half in one metal, and made a large imaginary one real in another."], "values": {"lines_allowed_by_symmetry": 0, "strongest_line_cm-1": null, "strongest_line_percent_of_area": null, "strongest_line_efficiency_1e-9_per_cm_per_sr": 0, "total_efficiency_1e-9_per_cm_per_sr": 0, "lines": [], "optical_modes_by_where_symmetry_allows_them": {"infrared": "2T1u", "neither Raman nor infrared": "T2u"}}, "structure": {"cell": {"a": 3.901}, "sites": [["Nb", "1a", 0, 0, 0], ["Zn", "3c", 0, 0.5, 0.5]], "relaxed_in": "r²SCAN", "starting_structure": "a measured one from the Crystallography Open Database"}, "ground_state": {"method": "r²SCAN", "program": "dft", "energy_above_hull_meV_per_atom": 0, "magnetic_order": "none"}, "notes_on_the_results": {"notes": ["There is no first-order Raman line. Weaker scattering by pairs of phonons isn't calculated.", "A separate calculation of its harmonic spectrum, by frozen waves, found no imaginary mode at its own wavevectors."]}, "run_times": {"this_property": ["r²SCAN DFPT Γ-point phonons with their ground state (4 atoms, 3,456 k-points): 2.0 min on 16 vCPUs (AMD EPYC)."]}}